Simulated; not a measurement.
{"formula": "Br3Cl", "space_group": "P-1", "property": "band gap", "method": {"name": "HSE06, without phonons or spin–orbit coupling, but for the values that name the coupling", "program": "dft", "known_error": ""}, "notes": ["HSE06's band edges were sought on its k-mesh, at points where the ground state's bands lie at or near their edges, and where its own levels pointed to a narrower gap. So a place that symmetry doesn't fix is usually taken from those bands, and is only rough.", "Coordinates of k are in the reciprocal axes of the conventional cell."], "caution": "The crystal's structure or ground state is in some doubt; see the notes after the results.", "values": {"band_gap_eV": 2.94, "gap_type": "indirect", "valence_top_at": "near k = (0.5, −0.5, 0.25)", "conduction_bottom_at": "near k = (0.2, −0.31, 0.41)", "least_direct_gap_eV": 3.06, "least_direct_gap_at": "zone-boundary point k = (0.5, −0.5, 0.5)", "band_gap_with_spin_orbit_eV": 2.9}, "structure": {"cell": {"a": 5.62, "b": 5.51, "c": 8.558, "alpha": 100.82, "beta": 91.3, "gamma": 101.07}, "sites": [["Br", "2i", 0.1191, 0.2823, 0.2795], ["Br", "2i", 0.2155, 0.3239, 0.5987], ["Br", "2i", 0.3717, -0.0087, 0.2012], ["Cl", "2i", 0.3061, 0.3472, 0.8612]], "relaxed_in": "r²SCAN+rVV10", "starting_structure": "a calculated one from the Open Quantum Materials Database"}, "ground_state": {"method": "r²SCAN+rVV10", "program": "dft", "energy_above_hull_meV_per_atom": 20, "band_gap_eV": 2.0, "magnetic_order": "none"}, "notes_on_the_results": {"notes": ["The gap with spin–orbit coupling is HSE06's, less the 0.04 eV that the coupling takes from the gap in r²SCAN on this structure.", "The remaining notes are on the crystal's structure and ground state.", "The crystal's relaxation moved far from the starting structure."]}, "run_times": {"this_property": ["HSE06 single point with band energies (8 atoms, 40 k-points, bands at 7 k-points): 15 s on 16 vCPUs (Intel Xeon).", "r²SCAN single point (8 atoms, 40 k-points): 9 s on 4 vCPUs (Intel Xeon).", "r²SCAN single point (8 atoms, 168 k-points): 8 s on 16 vCPUs (Intel Xeon).", "r²SCAN single point with band energies (8 atoms, 40 k-points, bands at 146 k-points): 8 s on 16 vCPUs (Intel Xeon).", "r²SCAN single point with band energies, 2 runs (8 atoms, 40 k-points): 13 s (bands at 30 k-points) and 15 s (bands at 74 k-points) on 4 vCPUs (Intel Xeon).", "r²SCAN+SOC single point with band energies (8 atoms, 40 k-points, with a search for the band edges over many further k-points): 8 s on 16 vCPUs (Intel Xeon).", "Together these used 13 vCPU-minutes.", "Of these, the runs added for a study of the band edges with spin–orbit coupling (methods run: r²SCAN, r²SCAN+SOC) used 8.9 vCPU-minutes.", "A calculation may also rest on runs that weren't added for it."]}}